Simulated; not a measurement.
{"formula": "C6H9BrN2O6P2", "space_group": "P-1", "property": "band gap under pressure", "method": {"name": "r²SCAN+rVV10, from cells of slightly less and more volume with the shape and atoms relaxed, at 0 K", "program": "dft", "known_error": "In our tests of r²SCAN on nine mostly stiff crystals without moments, the gap's dE/d ln V was on average 1.0 eV from the measured one and its dE/dP 7 meV per GPa, though a soft crystal's error per GPa can be many times that."}, "notes": ["Its molecules, chains or layers are only weakly bound to one another, so the modulus, and any slope per GPa, is rough.", "The remaining notes are on the crystal's structure and ground state.", "In a crystal of molecules, the gap in r²SCAN+rVV10 was typically 35 to 45% narrower than by G₀W₀ in our tests."], "caution": "Some of these results are doubtful; see the notes after them.", "values": {"gap_slope_with_pressure_meV_per_GPa": -18.4, "gap_slope_with_log_volume_eV": 0.33, "least_direct_gap_slope_with_log_volume_eV": -0.48, "hydrostatic_bulk_modulus_GPa": 17.8}, "structure": {"cell": {"a": 7.154, "b": 8.606, "c": 10.332, "alpha": 102.9, "beta": 99.32, "gamma": 111.23}, "sites": [["C", "2i", 0.1469, 0.4027, 0.1972], ["C", "2i", 0.1921, 0.7121, 0.289], ["C", "2i", 0.1971, 0.7208, 0.4274], ["C", "2i", 0.2306, 0.8763, 0.5203], ["C", "2i", 0.2463, 0.0123, 0.3422], ["C", "2i", 0.2549, 0.0243, 0.4774], ["H", "2i", 0.1744, 0.594, 0.0942], ["H", "2i", 0.183, 1.013, 0.9289], ["H", "2i", 0.1759, 0.6067, 0.4609], ["H", "2i", 0.2148, 0.4105, 0.3027], ["H", "2i", 0.2163, 0.852, 0.1516], ["H", "2i", 0.2376, 0.8847, 0.6272], ["H", "2i", 0.262, 0.1169, 0.2974], ["H", "2i", 0.3266, 0.6196, 0.7795], ["H", "2i", 0.3277, 0.4353, 0.9138], ["P", "2i", 0.1317, 0.7418, 0.854], ["P", "2i", 0.2959, 0.3251, 0.0886], ["O", "2i", 0.1542, 0.9213, 0.8358], ["O", "2i", 0.2153, 0.6572, 0.7395], ["O", "2i", 0.2289, 0.7485, 0.995], ["O", "2i", 0.2194, 0.357, 0.9496], ["O", "2i", 0.2346, 0.1346, 0.0712], ["O", "2i", 0.4754, 0.5538, 0.8447], ["N", "2i", 0.1705, 0.5739, 0.1879], ["N", "2i", 0.2169, 0.8599, 0.2535], ["Br", "2i", 0.3098, 0.2394, 0.6059]], "relaxed_in": "r²SCAN+rVV10", "starting_structure": "a measured one from the Crystallography Open Database"}, "ground_state": {"method": "r²SCAN+rVV10", "program": "dft", "energy_above_hull_meV_per_atom": 213, "band_gap_eV": 2.88, "magnetic_order": "none"}, "notes_on_the_results": {"notes": ["With 2% less and more volume (steps of 0.02 in ln V), and the shape and atoms relaxed, the pressure changes by +0.38 and −0.33 GPa, which is a bulk modulus of 17.8 GPa. Each 1% of volume changes a by 0.35%, b by 0.31% and c by 0.23%, and the angles too.", "The r²SCAN+rVV10 gap changes by −7 meV when squeezed and by +6 meV when stretched, so dE/d ln V is 0.33 eV and dE/dP is −18.4 meV per GPa.", "The least direct gap changes by +8 meV when squeezed and by −12 meV when stretched, so its dE/d ln V is −0.48 eV and its dE/dP is 27.0 meV per GPa.", "A slope of under 1 eV in the volume is within the method's error, so even its sign is unsure."]}, "run_times": {"this_property": ["r²SCAN+rVV10 relaxation in a fixed cell, 11 runs (52 atoms, 96 k-points): from 66 s (1 step) to 3.3 min (8 steps) on 16 vCPUs (Intel Xeon), summing to 21 min.", "r²SCAN+rVV10 single point with band energies, 3 runs (52 atoms, bands at 55 k-points): from 13 s (18 k-points) to 66 s (24 k-points) on 16 vCPUs, summing to 1.7 min.", "Together these used 6.1 vCPU-hours."]}}